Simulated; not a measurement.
{"formula": "FeF2", "space_group": "P4_2/mnm", "property": "relaxed structure and ground state", "method": {"name": "LAK", "program": "VASP 6.6.1", "in_general": "The crystal is relaxed with density functional theory in VASP, a plane-wave PAW code, using LAK, a meta-GGA functional, with spin. DFT starts from a learned potential's guess (PET-MAD or PET-OMat) where that lies near the starting structure, and from the starting structure too where the guess goes far. A few collinear magnetic orders are tried wherever a moment survives, and the relaxation keeps the starting symmetry unless such an order lowers it. All this is at 0 K, for perfectly ordered crystals, without zero-point energy, spin–orbit coupling, a Hubbard U or long-range dispersion forces. VASP gives the energies, forces and stresses, and our own optimiser moves the atoms and the cell, with the stress corrected for the finite cutoff."}, "values": {"volume_Å3_per_atom": 12.26, "density_g_per_cm3": 4.24, "formation_energy_eV_per_atom": -2.592, "band_gap_eV": 1.43, "least_direct_gap_eV": 1.43, "magnetic_order": "antiferromagnetic", "net_spin_moment_μB_per_formula_unit": 0.0, "largest_atomic_spin_moment_μB": 3.44}, "structure": {"cell": {"a": 4.667, "c": 3.376}, "sites": [["Fe", "2a", 0, 0, 0], ["F", "4f", 0.301, 0.301, 0]], "relaxed_in": "LAK", "starting_structure": "a measured one from the Crystallography Open Database", "before_relaxation": {"space_group": "P4_2/mnm", "cell": {"a": 4.695, "c": 3.31}, "sites": [["Fe", "2a", 0, 0, 0], ["F", "4f", 0.301, 0.301, 0]]}}, "measured": ["Measured at an unlisted temperature: a = 4.695 Å and c = 3.310 Å (Baur and Khan, Acta Crystallographica B, 1971; COD 9007536). The relaxed volume is 0.8% larger. In the measured cell, the relaxed fractional coordinates put every atom within 0.01 Å of its measured place."], "notes_on_the_results": {"notes": ["Relaxed FeF₂: space group P4_2/mnm, 6 atoms in the primitive cell, 12.26 Å³ per atom, 4.24 g/cm³", "Neighbours: Fe has 6 F (2 at 1.99 and 4 at 2.14 Å) [FeF₆ octahedron, angles 76 to 104°]. F has 3 Fe (1 at 1.99 and 2 at 2.14 Å). The shortest Fe–Fe distance is 3.38 Å.", "Formation energy: −2.592 eV per atom, from ferromagnetic bcc Fe (space group Im-3m) and F₂ molecules.", "Magnetism: antiferromagnetic, with no net moment. Spins are parallel out to 3.38 Å, and opposed in all of the Fe–Fe pairs at 3.71 Å and in none at 4.67 Å. The spins form alternating (100) layers, 2.3 Å apart. The moments within atomic spheres, whose radii are about 0.4 of each atom's shortest bond and so grow with it, are Fe ±3.44 μB.", "This is the lowest state found from nine collinear starts. On the structure relaxed from parallel spins, rougher runs with fewer k-points give the states these energies in meV per Fe, by the share of Fe–Fe pairs that are opposed: this order (none at 3.39 Å, all at 3.71 Å and none at 4.66 Å), −30; none at 3.39 Å, half at 3.71 Å and half at 4.66 Å, −15.8; all at 3.39 Å, half at 3.71 Å and all at 4.66 Å, −14.5; all at 3.39 Å, half at 3.71 Å and half at 4.66 Å, −11.8; parallel, 0. With each relaxed and with the full k-points, this state lies 31 meV per Fe below parallel spins. The list leaves out further states, from −10.9 up.", "Band gap (LAK): 1.43 eV, direct, at A. The valence bands are as high at a point near k = (0.36, 0.36, 0.5), to within 0.01 eV. The conduction bands are as low at a point near k = (0.33, 0.33, 0.5), to within 0.01 eV. Here k is in the reciprocal axes of the conventional cell."]}, "run_times": {"this_calculation": ["VASP, LAK single point, 14 runs: from 29 s (6 atoms, 54 k-points, light settings) to 6.3 min (24 atoms, 18 k-points, spin-polarised, light settings) on 4 vCPUs (AMD EPYC), summing to 26 min.", "The learned potential PET-OMat, finite-difference Hessian to precondition DFT's relaxation, 2 runs (6 atoms): 9 s each on 4 vCPUs.", "VASP, LAK relaxation (6 atoms, 72 k-points, spin-polarised, 4 steps): 3.8 min on 4 vCPUs (AMD EPYC).", "VASP, LAK relaxation (6 atoms, 250 k-points, spin-polarised, 3 steps): 2.0 min on 16 vCPUs (AMD EPYC).", "VASP, LAK single point with band energies (6 atoms, 250 k-points, bands at 171 k-points, spin-polarised): 4.0 min on 16 vCPUs (AMD EPYC).", "Together these used 3.6 vCPU-hours."]}}